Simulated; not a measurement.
{"formula": "Sr2Ir2InSn3", "space_group": "Cm", "property": "Bader charges", "method": {"name": "r²SCAN, with Bader's analysis of the density", "program": "our DFT code", "known_error": "In our tests on over 100 crystals, our DFT code's and VASP's mean charges of an element differed by 0.01 e in the median, and by about 0.3 e at most, in perchlorates, where our DFT code's match a calculation with all the electrons."}, "notes": ["Sites are numbered by element in the order of the structure's list, and are given only where an element's atoms differ by 0.05 e or more.", "A Bader charge is not an oxidation state: in a salt it's usually smaller, and in an alloy it also counts how the atoms share the space.", "Our own script averages the atoms' charges, and gives any maximum of the density on a bond between two like atoms of a non-metal or metalloid to those atoms.", "Electrons between the atoms, as in an electride, count as an atom's unless the density has a maximum there.", "The values leave out spin–orbit coupling."], "structure": {"cell": {"a": 11.527, "b": 4.398, "c": 7.669, "beta": 90.37}, "sites": [["Sr", "2a", 0, 0, 0], ["Sr", "2a", 0.1208, 0, 0.5019], ["Ir", "2a", 0.2754, 0, 0.9976], ["Ir", "2a", 0.8438, 0, 0.509], ["In", "2a", 0.4073, 0, 0.3021], ["Sn", "2a", 0.4042, 0, 0.698], ["Sn", "2a", 0.7142, 0, 0.8052], ["Sn", "2a", 0.7203, 0, 0.2029]], "relaxed_in": "r²SCAN", "starting_structure": "a calculated one from the Open Quantum Materials Database"}, "values": {"mean_charges_e": {"Sr": 1.37, "Ir": -1.52, "In": 0.11, "Sn": 0.06}, "charges_of_unlike_sites_e": {"Sn1": 0.09, "Sn2": 0.09, "Sn3": 0.0}, "mean_basin_volumes_Å3": {"Sr": 19.2, "Ir": 26.9, "In": 24.6, "Sn": 25.8}}, "ground_state": {"method": "r²SCAN", "program": "our DFT code", "energy_above_hull_meV_per_atom": 0, "magnetic_order": "none"}, "run_times": {"this_property": ["Our DFT code, r²SCAN single point with Bader charges (8 atoms, 540 k-points): 15 s on 16 vCPUs (AMD EPYC)."]}}